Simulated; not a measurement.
{"formula": "SrZnMnSe3", "space_group": "Cmcm", "property": "orbital make-up of the electronic states", "method": {"name": "r²SCAN, with Löwdin's projections of the states", "program": "our DFT code", "known_error": "In our tests on 61 crystals, our DFT code and VASP agreed within 0.05 eV on a centre and 1 point on a share nine times in ten, but another choice of orbitals often changes a share by 10 to 60% of itself, and typically moves a centre by 0.1 eV, or by 0.3 for an early metal's d and 0.7 for a metal's p."}, "notes": ["Our DFT code projects the states on free atoms' orbitals, made orthogonal by Löwdin's method, and our own script averages over energy, so counts and shares are approximate.", "A shell's centre is the mean energy of the middle 80% of its filled states, over all its element's atoms, and its marks are the means around their 10% and 90% points. Its count includes its share of the bonds, so a formally empty shell has one too.", "In our tests against measurement (in arXiv:1505.05245 and arXiv:2007.11150), r²SCAN put the d states of Zn and Cd 1.6 to 3.2 eV too high.", "Energies are from the valence-band top, and states are counted down to −12 eV, or −17 for Zn 3d and Se 4p. A shell may have gaps between its marks, so its centre is a mean and needn't be a level. Weight in a distant band can pull a mark far out, and the centre too.", "The shares of the highest filled and the lowest empty state are means over any states that are degenerate with them. Those within 0.3 eV can differ, since a flatter band nearby can outweigh that state.", "The rest of the states lies in shells that aren't named, such as most elements' outer s, or in no orbital, as between the atoms. Most metals' empty p shells aren't projected on, so their neighbours' counts and shares take in part of that weight.", "The empty d shell of Sr is projected on for the shares, and not for the counts.", "The d shell of Sr is wide enough to take in part of the neighbours' states, so its weight in the filled states can be too high.", "These states are calculated without spin–orbit coupling, which would split Se 4p.", "The remaining notes are on the crystal's structure and ground state.", "r²SCAN can choose the wrong magnetic order, or give one to a crystal that really has none."], "caution": "The crystal's structure or ground state is in some doubt; see the notes after the results.", "structure": {"cell": {"a": 4.03, "b": 13.583, "c": 10.406}, "sites": [["Sr", "4c", 0, 0.2429, 0.25], ["Zn", "4c", 0, 0.5263, 0.25], ["Mn", "4a", 0, 0, 0], ["Se", "4c", 0, 0.9203, 0.25], ["Se", "8f", 0, 0.3688, 0.5616]], "relaxed_in": "r²SCAN", "starting_structure": "a calculated one from the Open Quantum Materials Database"}, "values": {"filled_shells": {"Zn 3d": {"electrons_per_atom": 10.0, "centre_eV": -7.11, "lower_mark_eV": -7.3, "upper_mark_eV": -6.8}, "Mn 3d": {"electrons_per_atom": 5.3, "centre_eV": -2.99, "lower_mark_eV": -3.9, "upper_mark_eV": -1.2}, "Se 4p": {"electrons_per_atom": 5.2, "centre_eV": -2.59, "lower_mark_eV": -4.8, "upper_mark_eV": -0.9}}, "shares_within_0.3_eV_of_the_valence_band_top_percent": {"Se 4p": 70, "Mn 3d": 21, "Sr 4d": 5, "the rest": 2}, "shares_within_0.3_eV_of_the_conduction_band_bottom_percent": {"Mn 3d": 62, "Sr 4d": 19, "Se 4p": 3, "the rest": 16}, "shares_of_the_highest_filled_state_percent": {"Se 4p": 74, "Mn 3d": 21, "Sr 4d": 4, "the rest": 1}, "shares_of_the_lowest_empty_state_percent": {"Mn 3d": 47, "Sr 4d": 28, "Se 4p": 4, "the rest": 22}}, "ground_state": {"method": "r²SCAN", "program": "our DFT code", "energy_above_hull_meV_per_atom": 86, "magnetic_order": "antiferromagnetic"}, "notes_on_the_results": {"notes": ["The remaining notes are on the crystal's structure and ground state.", "Without a U, the gap in r²SCAN of a compound with moments on an open d shell can be several times too narrow."]}, "run_times": {"this_property": ["Our DFT code, r²SCAN single point with density of states, 2 runs (24 atoms, 54 k-points, 336-point k-mesh for the density of states, spin-polarised): 2.1 to 4.1 min each on 16 vCPUs.", "Of these, the runs added for the analysis of the shells (methods run: r²SCAN) used 33 vCPU-minutes.", "Of these, the runs added for the analysis of the band edges (methods run: r²SCAN) used 66 vCPU-minutes.", "A calculation may also rest on runs that weren't added for it."]}}